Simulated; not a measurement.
{"what": "The least recoil energy that knocks AlCl off a surface, as in sputtering and in the ion step of plasma atomic layer etching", "surface": "bare Al(110), then modified (added Cl: 2 in the cell, or 2.2 per nm²)", "kick": "It's given to the group AlCl, led by its Al, along the outward normal. All its atoms get the same velocity, whereas a real collision usually hits one. Of a recoil of the Al alone, only 43% would be the motion of the group as a whole, so its threshold could be quite different.", "series": "Other records change the material, its ending, the modifier, its coverage, the kicked atoms or the angle.", "method": "Born–Oppenheimer molecular dynamics in plane-wave PAW DFT, with r²SCAN in VASP, a cutoff of 400 eV and no dipole correction. It has a shifted 2×2 mesh, Gaussian smearing of 0.2 eV, whose free energy it follows, and the PAW files Al and Cl.", "search": "The kicked atoms are given one common velocity, and the rest start still, at 0 K. Velocity Verlet moves them on VASP's forces, with no thermostat and a time step that keeps each move under about 0.1 Å. As bonds stretch, the electrons are solved again from spin-polarised starts, and a lower state is taken. A trial near the threshold then goes back to about where that state became the lower. The energy that it still gains is added to the outward motion of the kicked atoms and their ligands. A trial ends once the leading atom has turned back, or has come clear, with whatever it carries, by 2.5 Å more than the covalent radii's sum and at least 4 Å, or by 0.8 Å less once it's over the whole slab and pulled by under 0.2 eV/Å. One that does neither in 1.6 ps or 700 steps, or that nears the slab's next image, counts as not leaving. One that is clear counts as leaving if it has energy to spare. That is its kinetic energy along the normal, less the binding that remains and the numerical drift of the total energy, of which a hot molecule, or one with atoms that weren't kicked, is charged only its rise's share. The binding comes from the slab and the fragment calculated apart, each neutral and as it stands. Kicks are tried until one that takes it off and one that doesn't lie within 6%. That assumes that a stronger kick never does less, which can fail where the atom runs into others or can take them with it. Where that seemed likely, a weaker kick was tried too.", "limits": "This is one site and one direction, and counts only the first flight. What leaves is taken to be neutral, and the electrons stay in their lowest state that was found. Their total spin is free to change, which a real flight may be too quick for, and would then cost more. There are no vibrations, which would spread the threshold, and no spin–orbit coupling, which would lower it for a heavy open-shell atom. It isn't the ion energy at which sputtering begins, since an ion passes on only part of its energy, and that has to be turned outwards.", "check_against_measurements": "Three thresholds in r²SCAN were checked against electron-beam damage. A threshold's largest part is the energy to free an atom, which was checked by 24 elements' cohesive energies, without zero-point or spin–orbit terms. In r²SCAN those are a mean of 0.36 eV (6%) off, and the differences between elements 0.51 eV (25%), of which 94% have the right sign. The three thresholds meet the marks that were set beforehand, but those differences miss theirs, of 20%, so a comparison between elemental solids is rough. Al's own cohesive energy is 3.61 eV, 6.5% over the measured one (Kittel, 2005). Its bonds to other elements weren't checked.", "slab": "Al₆₄Cl₂, over 90 Å². The slab was cut from the bulk crystal, with 8 atomic layers. The lowest 3 are held at the bulk's places. The modified layer is the lowest, in r²SCAN+rVV10 in our DFT code, of those that learned potentials proposed after 6,229 trial structures. A plasma leaves a layer that is less ordered, and often thicker. Its lattice is r²SCAN+rVV10's, from our DFT code. Its free atoms were relaxed in r²SCAN in VASP, to a largest force of 0.04 eV/Å.", "threshold_in_r²SCAN": {"eV": 2.65, "between_eV": [2.555, 2.696], "found": "where the spare energy vanishes, by interpolation", "the_Al_leaves_just_above_it_as": "AlCl", "ratio_to_the_frozen_removal_energy": 1.11}, "the_kicked_atoms": {"about": "In r²SCAN, before the kick. Bonds are judged by distance, up to 1.25 times the covalent radii's sum, but none is counted between a compound's cations, and only one for an H on a non-metal. Bader's charges scatter by about 0.1 e between like atoms.", "kicked_mass_Da": 62.4, "depth_of_the_Al_under_the_highest_atom_Å": 2.14, "bonds_to_the_rest_Å": {"Al–Al": [2.8, 2.8, 2.8, 2.8, 2.87, 2.88, 2.89]}, "bonds_within_the_group_Å": {"Al–Cl": [2.14]}, "Bader_charges_e": {"the_kicked_Al": 0.74, "the_whole_group": -0.08, "mean_of_the_atoms_that_hold_it": {"Al": 0.04}}}, "frozen_removal_energy": {"about": "The energy to take the kicked atoms far away with every atom frozen, theirs and the slab's, as single points on the r²SCAN structure. The slab and the free atoms are each neutral, and each the lowest that a few starting spins led to. The other methods start from r²SCAN's electronic states, and only rVV10 has long-range dispersion. Nothing relaxes, so it's more than a desorption energy.", "eV": {"r²SCAN": 2.39, "r²SCAN+rVV10": 2.63, "PBEsol": 2.47, "RPBE": 1.78}, "the_methods": "agree that it costs energy", "spread_eV": 0.85, "spread_%_of_r²SCAN's": 35.7, "moments_in_r²SCAN_μB": {"free AlCl": 0, "the slab that is left": 0.04}}, "trials_in_r²SCAN": [{"kick_eV": 2.555, "outcome": "AlCl comes clear, but would fall back", "after_fs": 284, "steps_calculated": 76, "highest_rise_of_the_group's_centre_Å": 3.29, "kinetic_energy_along_the_normal_eV": 0.04, "binding_that_remains_eV": 0.16, "spare_eV": -0.1, "drift_of_the_total_energy_%_of_the_kick": -0.6}, {"kick_eV": 2.696, "outcome": "AlCl leaves", "after_fs": 221, "steps_calculated": 60, "highest_rise_of_the_group's_centre_Å": 3.29, "kinetic_energy_along_the_normal_eV": 0.18, "binding_that_remains_eV": 0.14, "spare_eV": 0.05, "drift_of_the_total_energy_%_of_the_kick": -0.5}, {"kick_eV": 2.844, "outcome": "AlCl leaves", "after_fs": 197, "steps_calculated": 54, "highest_rise_of_the_group's_centre_Å": 3.31, "kinetic_energy_along_the_normal_eV": 0.3, "binding_that_remains_eV": 0.15, "spare_eV": 0.19, "drift_of_the_total_energy_%_of_the_kick": -1.2}, {"kick_eV": 3.652, "outcome": "AlCl leaves", "after_fs": 132, "steps_calculated": 40, "highest_rise_of_the_group's_centre_Å": 3.26, "kinetic_energy_along_the_normal_eV": 1.17, "binding_that_remains_eV": 0.17, "spare_eV": 1.02, "drift_of_the_total_energy_%_of_the_kick": -0.5}], "the_slowest_flight_that_left": {"about": "In r²SCAN, after the kick of 2.696 eV. The rise, the kinetic energy and the pull are along the normal, for the centre of mass of the kicked atoms with any ligands that hung on them, less any that have broken away. Their moment is that within the PAW spheres, which hold only part of it.", "columns": ["fs", "rise_Å", "kinetic_energy_eV", "the_cell's_potential_energy_eV", "pull_back_eV_per_Å", "moment_μB"], "rows": [[20.76, 0.58, 2.27, 0.4, 1.19, 0.0], [38.07, 1.01, 1.72, 0.92, 1.26, 0.0], [65.27, 1.57, 1.06, 1.54, 1.03, 0.0], [92.54, 2.01, 0.68, 1.89, 0.68, 0.0], [131.5, 2.5, 0.4, 2.21, 0.47, 0.0], [186.04, 3.02, 0.22, 2.32, 0.19, 0.0]], "hardest_pull_eV_per_Å": 1.33, "at_a_rise_of_Å": 0.84, "as_AlCl_comes_clear": {"angle_from_the_normal_deg": 11, "kinetic_energy_of_its_sideways_motion_eV": 0.01, "kinetic_energy_of_its_rotation_and_vibration_eV": 0.0, "kinetic_energy_of_the_slab_eV": 0.14, "largest_move_of_an_atom_of_the_slab_Å": 0.19}}, "tests_of_the_method": {"The frozen removal energy in r²SCAN on a shifted 3×4 mesh": {"eV": 2.37, "difference_eV": -0.02, "difference_%": -0.9}}, "structure": {"about": "In Å, with atoms counted from 0.", "cell": [[11.281, 0.0, 0.0], [0.0, 7.977, 0.0], [0.0, 0.0, 26.1]], "symbols": ["Al", "Al", "Al", "Al", "Al", "Al", "Al", "Al", "Al", "Al", "Al", "Al", "Al", "Al", "Al", "Al", "Al", "Al", "Al", "Al", "Al", "Al", "Al", "Al", "Al", "Al", "Al", "Al", "Al", "Al", "Al", "Al", "Al", "Al", "Al", "Al", "Al", "Al", "Al", "Al", "Al", "Al", "Al", "Al", "Al", "Al", "Al", "Al", "Al", "Al", "Al", "Al", "Al", "Al", "Al", "Al", "Al", "Al", "Al", "Al", "Al", "Al", "Al", "Al", "Cl", "Cl"], "positions": [[1.41, 1.994, 2.0], [1.41, 5.983, 2.0], [4.23, 1.994, 2.0], [4.23, 5.983, 2.0], [7.051, 1.994, 2.0], [7.051, 5.983, 2.0], [9.871, 1.994, 2.0], [9.871, 5.983, 2.0], [2.82, 3.988, 3.41], [2.82, 0.0, 3.41], [5.64, 3.988, 3.41], [5.64, 0.0, 3.41], [8.461, 3.988, 3.41], [8.461, 0.0, 3.41], [0.0, 3.988, 3.41], [0.0, 0.0, 3.41], [4.23, 5.983, 4.82], [4.23, 1.994, 4.82], [7.051, 5.983, 4.82], [7.051, 1.994, 4.82], [9.871, 5.983, 4.82], [9.871, 1.994, 4.82], [1.41, 5.983, 4.82], [1.41, 1.994, 4.82], [5.634, 0.0, 6.258], [5.636, 3.988, 6.252], [8.455, 0.0, 6.242], [8.455, 3.988, 6.228], [0.005, 0.0, 6.228], [0.006, 3.988, 6.242], [2.824, 0.0, 6.252], [2.827, 3.988, 6.258], [7.042, 2.003, 7.725], [7.041, 5.973, 7.725], [9.871, 1.994, 7.703], [9.871, 5.982, 7.704], [1.419, 1.985, 7.725], [1.419, 5.991, 7.725], [4.23, 1.994, 7.746], [4.23, 5.982, 7.746], [8.452, 3.988, 9.112], [8.471, -0.001, 9.1], [-0.011, 3.988, 9.1], [0.009, -0.001, 9.112], [2.837, 3.987, 9.175], [2.805, -0.001, 9.149], [5.655, 3.988, 9.148], [5.624, -0.001, 9.176], [9.871, 5.982, 10.545], [9.871, 1.993, 10.545], [1.406, 5.948, 10.617], [1.406, 2.026, 10.617], [4.23, 5.98, 10.68], [4.23, 1.993, 10.682], [7.055, 6.015, 10.617], [7.054, 1.96, 10.618], [-0.007, -0.001, 11.856], [-0.062, 3.987, 11.852], [2.762, -0.001, 11.878], [2.816, 3.987, 12.041], [5.644, -0.002, 12.041], [5.699, 3.987, 11.878], [8.522, -0.001, 11.852], [8.467, 3.988, 11.856], [5.69, -0.009, 14.178], [2.775, 3.984, 14.178]], "held_atoms": [0, 1, 2, 3, 4, 5, 6, 7, 8, 9, 10, 11, 12, 13, 14, 15, 16, 17, 18, 19, 20, 21, 22, 23], "kicked_atoms": [59, 65], "direction_of_the_kick": [0, 0, 1], "moves_of_over_0.2_Å_by_the_end_of_the_trial_at_2.696_eV": {"Al 59": [0.25, -0.01, 3.31], "Cl 65": [0.05, 0.0, 3.28]}}, "run_times": ["r²SCAN relaxation in VASP (66 atoms): 1,249 s on 32 vCPUs (AMD EPYC).", "single point in VASP (r²SCAN), 8 runs (64 to 66 atoms): 158 to 761 s each on 32 vCPUs (AMD EPYC, Intel Xeon).", "single points of a free atom or molecule in VASP, in several spin states (r²SCAN), 5 runs (2 atoms): 38 to 45 s each on 16 vCPUs (AMD EPYC, Intel Xeon).", "a leg of a r²SCAN trajectory in VASP, 4 runs (66 atoms): 2,923 to 3,263 s each on 32 vCPUs (AMD EPYC).", "single points in VASP (r²SCAN, r²SCAN+rVV10, PBEsol, RPBE), 2 runs (64 to 66 atoms): 154 to 176 s each on 32 vCPUs (AMD EPYC, Intel Xeon).", "single points of a free atom or molecule in VASP, in several spin states (r²SCAN, r²SCAN+rVV10, PBEsol, RPBE) (2 atoms): 66 s on 16 vCPUs (AMD EPYC).", "r²SCAN single point in VASP, with Bader's charges by critic2 (66 atoms): 173 s on 32 vCPUs (AMD EPYC)."]}